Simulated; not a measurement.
{"property": "binding of a point defect to a dislocation", "host": "InP", "host_structure": "zinc-blende", "dislocation": "Lomer edge dislocation", "burgers_vector": "1/2⟨110⟩, 4.18 Å long", "line": "⟨110⟩", "glide_plane": "{001}", "core": "In core", "form": "5/7 ring (rings as seen along the line)", "defect": "S in place of P", "series": ["Substitutes for P, and its vacancy, at the Lomer edge dislocation (In core) in InP, by defect", "S in place of P at the dislocations of InP, by dislocation"], "definition": "The defect's energy in the perfect crystal less that at its best place found at the core, each over the same cell without it, so that a positive value means attraction. The defect is defined by the atoms added and removed, and may take any shape. The main value has the Fermi level at the middle of each method's own gap, and on each side the charge that HSE06 makes stable there, among those found. The cores' own bands keep their filling.", "cell": "A periodic cell of 560 atoms, 16.7 Å long along the line, has two straight dislocations of opposite sign. Each lies 21 Å from the nearest other, and the cell was strained to cancel its mean stress, except along the line. The two cores are chemically unlike, and can carry opposite charges, which shifts each one's electrostatic potential. One dislocation takes the defect.", "method": "Plane-wave PAW DFT in our DFT code, at 0 K, with no vibrations or spin–orbit coupling. Every run has a cutoff of 330 eV (the middle of its fade, and below the program's default for many elements) and Gaussian smearing of 0.01 eV. r²SCAN relaxed the structures, at its own lattice. The values in HSE06 and a dielectric-dependent r²SCAN hybrid (10.3% exact exchange, which is 1/ε∞ in r²SCAN) are single points on those. Each supercell's energy follows our DFT code's search for lower electronic states, magnetic ones included. The reference is a perfect supercell of 576 atoms with the same length along the line. Forces are under 0.02 eV/Å, at the k-point (¼, ¼, ¼). Charged cells have Kumagai and Oba's correction, with r²SCAN's static permittivity (a mean of 12.7), and the two cells are aligned by the potential at the atoms farthest from the cores. A charge counts only where our own test finds its carriers bound to the defect, and not spread through the cell or along a core. A carrier that only a hybrid's own relaxation would trap is missed.", "search": "At the core the learned potential PET-MAD made 55 relaxations, from unlike sites and from random leaps. At each charge of the main search another learned potential relaxed 34 starts. DFT relaxed 15 structures: the lowest of those and some sites picked for their strain or bonding, and at other charges its own lowest and some with a bond opened. The perfect crystal was searched likewise, with 4 in DFT.", "known_errors": "This kind of calculation missed its small check against measurements. In Si, r²SCAN binds neutral O 44% and neutral B 90% more strongly than measured, and neutral Au 53% more weakly, though measurements average over sites. A weaker check of sites, mostly against images of nitride alloys, passed with 9 of 10: in eight cases in GaN, AlN and diamond (four from one experiment) r²SCAN puts the solute on the observed side of the core, as its size alone would, and in GaN it picks the dislocation that gathers more Al, but not the one that gathers more Mg. Binding energies in other hosts, and the charge levels, are unchecked. In 15 repeats, a cell with 1.8 times the atoms changed r²SCAN's binding by 0.025 eV (3%) on average, and by up to 0.08 eV (20%) for a charged dopant in GaAs. In 5, a longer line changed it by 0.016 eV (1%) on average. In 29 random cases, two searches from different seeds, one twice as wide and neither with exchanges of atoms, gave main values within 0.05 eV in 25. For a vacancy and an interstitial in SiC they differed by 0.6 and 0.7 eV (19 and 66%). In 6 cases the energy at some charge differed by over 0.1 eV, so the other charges and the levels are less sure. On 67 bindings in 14 semiconductors, r²SCAN in VASP differed by 0.024 eV (2%) on average, and at most by 0.18 eV (43%), for Cu in InP. That leaves out five in which VASP ended in another spin state, and those in which it gave no value. In 58 tests of r²SCAN, PBEsol and RPBE on small cells, these settings gave forces within 0.5% of those at 600 eV with the default cores.", "doubts": ["A charged defect's binding here includes the electrostatic potential of a charged line, which depends on the distance to the other core, and in a real crystal on its screening.", "Some of these results are doubtful; see the notes after them."], "charge": {"at_the_core": 1, "in_the_perfect_crystal": 1}, "binding_energy_eV": {"r²SCAN": 0.85, "HSE06": 0.88, "dielectric-dependent r²SCAN hybrid": 0.88}, "agreement": "All find attraction. They span 0.03 eV, or 3% of their mean size.", "by_charge": {"+2": {"r²SCAN at the core": "4 In at 2.53–2.66 Å, 1.0 μB, but not stable while the clean core is neutral, so the core itself may hold these carriers", "r²SCAN in the perfect crystal": "not calculated"}, "+1": {"r²SCAN at the core": "4 In at 2.52–2.66 Å, 0.0 μB", "r²SCAN in the perfect crystal": "4 In at 2.65 Å, 0.0 μB", "binding_eV": {"r²SCAN": 0.85, "HSE06": 0.88}}, "0": {"r²SCAN at the core": "leaves electrons in a band", "r²SCAN in the perfect crystal": "leaves electrons in a band"}, "−1": {"r²SCAN at the core": "leaves electrons in a band", "r²SCAN in the perfect crystal": "leaves electrons in a band"}}, "charge_levels": {"about": "Transitions between the charges that count, in eV above the perfect crystal's valence edge, so with no shallow, hydrogen-like ones. HSE06 has only the charges that r²SCAN makes stable in or near its gap, at the core or in the crystal. The core's are given only within the window in which the clean core stays neutral, as judged by the clean array's bands and by opening a bond to trap two carriers.", "r²SCAN": {"crystal's_gap": 1.03, "in_the_perfect_crystal": "none found", "window": [0.37, 0.61], "at_the_core": "none found", "binding_eV_with_the_Fermi_level_at_the_window's_ends": [0.85, 0.85]}, "HSE06": {"crystal's_gap": 1.36, "in_the_perfect_crystal": "none found", "window": [0.59, 0.91], "at_the_core": "none found", "binding_eV_with_the_Fermi_level_at_the_window's_ends": [0.88, 0.88]}}, "by_place": {"about": "r²SCAN's binding at each unlike place that it relaxed, with the charge +1 there and in the perfect crystal. ", "columns": ["x from the core's middle (Å)", "y", "the clean site's volume (% over the crystal's)", "nearest atoms", "binding (eV)"], "rows": [[-1.9, -3.4, -5.5, "4 In at 2.52–2.66 Å", 0.85], [0.0, -6.3, -5.9, "4 In at 2.56–2.61 Å", 0.51], [-3.1, -0.1, 1.1, "4 In at 2.58–2.86 Å", 0.31], [-7.3, 0.0, 0.9, "4 In at 2.60–2.85 Å", 0.18], [0.4, 2.6, 22.1, "3 In at 2.62–2.71 Å", 0.12], [-10.3, -9.0, -0.3, "4 In at 2.62–2.66 Å", 0.02, "between the dislocations"]]}, "structures_in_r²SCAN": {"about": "Of the main states. Atoms are given in Å from the guest, with z along the line, and at the core y normal to {001}. The crystal's nearest neighbours are 2.56 Å apart. A Löwdin charge depends on its basis, and suits only a comparison of the two places.", "clean_core": {"period_ang": 4.18, "in_8.35_ang_of_line": {"rings_of_3_4_5_or_7_atoms": {"5": 4, "7": 4}, "atoms_without_their_four_usual_neighbours": {"In bonded to 1 In and 3 P": 4}}, "shortest_and_longest_bonds_ang": {"In–P": [2.47, 2.79], "In–In": [2.74, 2.74]}, "least_and_greatest_bond_angle_deg": [99, 133]}, "at_the_core": {"ang_from_the_core's_middle": 3.9, "side": "the extra half-plane's (compressed)", "clean_site's_Voronoi_volume_percent_over_the_crystal's": -5.5, "clean_site's_neighbours": {"In": 4}, "electron's_potential_energy_at_the_clean_site_over_the_far_atoms'_eV": 0.87, "nearest_atoms": "4 In at 2.52–2.66 Å", "ang_off_its_site": 0.04, "host_atoms_that_moved_over_0.3_bonds": 0, "Lowdin_charge_e": -0.26, "moment_added_to_the_cell_muB": 0.0, "charge_correction_eV": 0.06, "atoms": ["S 0.00 0.00 0.00", "In -2.07 -1.45 0.00", "In 1.99 -1.58 0.00", "In 0.61 1.44 -2.15", "In 0.61 1.44 2.15", "P -3.80 0.34 0.00", "P 3.88 0.02 0.00", "P -1.16 3.22 2.07", "P -1.16 3.22 -2.07", "P 1.91 -2.92 2.10", "P 1.91 -2.92 -2.11", "P -2.14 -2.82 2.10", "P -2.14 -2.82 -2.10", "In 3.35 1.36 -2.09", "In 3.35 1.36 2.09", "P -0.02 0.03 4.17", "P -0.02 0.03 -4.18", "In -3.37 1.77 2.10", "In -3.37 1.77 -2.10"]}, "in_the_perfect_crystal": {"nearest_atoms": "4 In at 2.65 Å", "ang_off_its_site": 0.0, "host_atoms_that_moved_over_0.3_bonds": 0, "Lowdin_charge_e": -0.28, "moment_added_to_the_cell_muB": 0.0, "charge_correction_eV": 0.06, "atoms": ["S 0.00 0.00 0.00", "In 2.50 0.88 0.00", "In -1.25 0.88 2.17", "In 0.00 -2.65 0.00", "In -1.25 0.88 -2.17", "P -1.20 3.42 -2.07", "P -3.62 -0.01 2.08", "P -1.20 3.42 2.08", "P -3.62 -0.01 -2.08", "P 1.21 -3.40 -2.10", "P 3.61 -0.01 -2.10", "P 2.40 3.42 0.00", "P -2.42 -3.40 0.00", "P 3.61 -0.01 2.10", "P 1.21 -3.40 2.10", "P 0.01 -0.01 -4.18", "P 0.01 -0.01 4.18"]}}, "notes_on_the_results": {"doubts": ["So whatever happens over about 5 Å from a core may owe more to the cell than to a lone dislocation."]}, "run_times": ["r²SCAN relaxation of the host alone in the dipole's cell, with a search for lower electronic states, in our DFT code (560 atoms): 52 s on one H200.", "a search of a defect's sites and shapes, with the learned potential PET-MAD, 2 runs (560 to 576 atoms): 174 to 176 s each on 16 vCPUs (AMD EPYC, Intel Xeon).", "r²SCAN relaxation of the defect in the dipole's cell, with a search for lower electronic states, in our DFT code, 15 runs (560 atoms): 46 to 185 s each on one H100.", "relaxations with a learned potential, and not DFT, 7 runs (560 to 576 atoms): 2 to 10 s each on one shared H100.", "HSE06 single point of the defect in the dipole's cell, with a search for lower electronic states, in our DFT code, 2 runs (560 atoms): 118 to 120 s each on one H100.", "HSE06 single point of the host alone in the dipole's cell, with a search for lower electronic states, in our DFT code (560 atoms): 99 s on one H200.", "r²SCAN relaxation of carriers that the clean core traps, in the dipole's cell, with a search for lower electronic states, in our DFT code (560 atoms): 52 s on one H200.", "HSE06 single point of carriers that the clean core traps, in the dipole's cell, with a search for lower electronic states, in our DFT code (560 atoms): 107 s on one H100.", "r²SCAN relaxation of carriers that the clean core traps, in the dipole's cell, with a search for lower electronic states, in our DFT code (560 atoms): 63 s on one H100.", "dielectric-dependent r²SCAN hybrid single point of the defect in the dipole's cell, with a search for lower electronic states, in our DFT code (560 atoms): 146 s on one H100.", "dielectric-dependent r²SCAN hybrid single point of the host alone in the dipole's cell, with a search for lower electronic states, in our DFT code (560 atoms): 132 s on one H200.", "r²SCAN relaxation of the host alone in the perfect supercell, with a search for lower electronic states, in our DFT code (576 atoms): 46 s on one H100.", "r²SCAN relaxation of the defect in the perfect supercell, with a search for lower electronic states, in our DFT code, 4 runs (576 atoms): 49 to 61 s each on one H100.", "HSE06 single point of the defect in the perfect supercell, with a search for lower electronic states, in our DFT code (576 atoms): 126 s on one H100.", "HSE06 single point of the host alone in the perfect supercell, with a search for lower electronic states, in our DFT code (576 atoms): 111 s on one H200.", "dielectric-dependent r²SCAN hybrid single point of the defect in the perfect supercell, with a search for lower electronic states, in our DFT code (576 atoms): 163 s on one H100.", "dielectric-dependent r²SCAN hybrid single point of the host alone in the perfect supercell, with a search for lower electronic states, in our DFT code (576 atoms): 148 s on one H200."]}